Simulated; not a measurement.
{"step": "Al(N(CH3)2)2(acac)* → Al(N(CH3)2)(acac)* + N(CH3)2*", "abbreviations": {"acac": "acetylacetonate, C5H7O2"}, "face": "RuAl(110)", "about": "Part of a network of reactions for the thermal atomic layer deposition of RuAl on itself. The slab was cut from the crystal at rev-vdW-DF2's lattice (a = 2.993 Å), and is 6.3 Å thick, with its lowest 50% of atoms held and Al and Ru outermost. In rev-vdW-DF2 its surface energy is 42% above that of the lowest face that was tried, (100), at chemical potentials midway between those of the film's equilibria with its two neighbouring solids. In rev-vdW-DF2's tests of this slab with Cl, CO and an adatom, a finer k-mesh than the energies' moved an energy of adsorption by up to 0.007 eV (0.4%), a wider cell (where the site was the same) by 0.01 eV (0.6%), and more held layers by 0.05 eV (2.7%), where the percentages are of those energies' mean size. The clean slab has no moment in rev-vdW-DF2, but r²SCAN+rVV10 has a magnetic state that is 1 meV an atom lower, which isn't used.", "method": "Plane-wave PAW DFT in our DFT code. rev-vdW-DF2 made the structures and vibrations, from starts that learned potentials proposed, and r²SCAN+rVV10, optB88-vdW and RPBE are single points on those structures. optB88-vdW is close kin to rev-vdW-DF2, so their agreement shows little, and RPBE has no dispersion, so it binds large fragments too weakly. A star marks what is adsorbed. Each fragment is alone in its cell on a clean face, where a film that grows is crowded and rough. Energies are electronic, with no zero-point energy unless they say so. The slab is Al56Ru56, with its lowest 56 atoms held, in a cell of 1.77 nm² by 25 Å, with a dipole correction. Its k-mesh is 2×2 shifted for structures and 3×3 shifted for energies, which are extrapolated from a Gaussian smearing of 0.2 eV. Each energy had a search for lower electronic states. rev-vdW-DF2's also tested for a magnet, and the other methods have spin only where it found one. Wavenumbers are with the slab held still, so by the reduced mass the stretch of a bond to one of its atoms is too low, by up to about half where that atom is much the lighter. Reactants and products are each at their lowest found, and apart, from runs that aren't among those timed here. Free molecules and solids were relaxed in rev-vdW-DF2 too, in cells and meshes of their own, and each method has one cutoff for them and the slab. Atoms count as bonded within 1.22 times the sum of their covalent radii plus 0.1 Å, and hollows of different stacking aren't told apart.", "search": "The learned potential PET-MAD began 18 scans and 40 guesses with the bonds half made, and refined the lowest, which it also tried at 24 other places. Another learned potential climbed from 32 copies of the lowest tops. DFT tried 4 of the lowest paths, and a lower one may exist. Moves between sites and conformers are taken to be faster than the step. One calculator jumped between all these structures, which is the likely cause of any warning on its trajectory's energy.", "known_errors": ["Against 15 barriers of small molecules on Ru, Rh, Ir and NiAl, derived from measurements (three are those of functionals that match molecular beams, one of them RPBE), the mean absolute error was 0.41 eV (46% of the mean size) in rev-vdW-DF2, 0.50 (55%) in r²SCAN+rVV10, 0.35 (39%) in optB88-vdW and 0.16 (18%) in RPBE. On average rev-vdW-DF2 put the 7 from the gas 0.56 eV (77%) too low, the 5 splittings on the surface 0.29 eV (31%) too low and the 3 recombinations 0.28 eV (22%) too high. In rev-vdW-DF2, 29 differences between them of over 0.2 eV (0.87 on average) were 58% off, and 86% had the right sign. So rev-vdW-DF2 missed our pass mark (0.2 eV and 25%, with differences under 50% off and 85% right in sign). RPBE met it. Trends between faces are barely tested. No measured case had a halogen, a precursor or a large ligand, or was on Mo or a silicide.", "In all 26 whole reactions that were checked against tabulated enthalpies (of metal halides, carbonyls and RuO₄), all four methods put the way from the gaseous precursor to the film too far uphill, by a mean 1.6 to 1.9 eV a molecule (47% to 57% of the mean size). Their spread doesn't show this error, and how it's shared among the steps is unknown.", "A random 162 steps were searched again on PET-MAD alone, about three times as hard and from another seed. In rev-vdW-DF2 its top was over 0.1 eV lower (about 14% of a typical barrier) in 24, and that much higher in 11. Only 10 of the lower ones were converged saddles that lead to the products, and those were at most 0.5 eV lower.", "As a test of the program alone, VASP made r²SCAN+rVV10 single points on the same structures for 1099 steps of smaller fragments without spin. Its barriers differed from our DFT code's by a mean 0.004 eV (0.6% of their mean size), and by at most 0.03."], "outcome": "The top is a saddle that was converged on DFT's forces, with a negative curvature along its mode. DFT relaxations from its two sides gave the structures before and after it. Those could stop at 0.05 eV/Å, so either may be a shelf and no true minimum.", "top_above_the_reactants_eV": {"rev-vdW-DF2": 0.89, "r²SCAN+rVV10": 1.0, "optB88-vdW": 0.9, "RPBE": 0.88, "range": "0.12 eV, 13% of their mean size (0.11 eV without RPBE)"}, "top_above_the_free_molecule_eV": {"rev-vdW-DF2": -2.07, "r²SCAN+rVV10": -2.36, "optB88-vdW": -1.98, "RPBE": 1.03, "range": "3.39 eV, 182% of their mean size (0.38 eV without RPBE)", "signs": "differ, but only by RPBE's"}, "reaction_energy_eV": {"rev-vdW-DF2": 0.15, "r²SCAN+rVV10": 0.22, "optB88-vdW": 0.07, "RPBE": -0.65, "range": "0.87 eV, 319% of their mean size (0.15 eV without RPBE)", "signs": "differ, but only by RPBE's"}, "rates": {"about": "By transition-state theory, at kT/h over the highest in free energy of the top and the two sides, with no tunnelling, diffusion or count of equivalent paths. Where two fragments meet, a constant is per site, and is to be multiplied by both coverages. The adsorbate's atoms vibrate harmonically on a rigid slab, with imaginary modes and those under 50 cm⁻¹ raised to that, which understates the entropy of what is loosely bound.", "°C": [200, 300, 400], "forward": {"rev-vdW-DF2_zero_point_change_to_the_top_eV": -0.06, "rev-vdW-DF2_prefactor_over_the_top_at_300_°C_per_s": "1.7e+13", "log10_rate_constant_per_s": {"rev-vdW-DF2": [4.3, 5.9, 7.0], "r²SCAN+rVV10": [3.1, 4.9, 6.2], "optB88-vdW": [4.2, 5.8, 7.0], "RPBE": [4.4, 6.0, 7.1], "range": [1.3, 1.1, 0.9], "range_without_RPBE": [1.2, 1.0, 0.8]}}, "backward": {"rev-vdW-DF2_zero_point_change_to_the_top_eV": -0.04, "rev-vdW-DF2_prefactor_over_the_top_at_300_°C_per_s": "9.9e+10", "log10_rate_constant_per_s": {"rev-vdW-DF2": [3.5, 4.8, 5.7], "r²SCAN+rVV10": [3.1, 4.5, 5.5], "optB88-vdW": [2.5, 4.0, 5.1], "RPBE": [-5.0, -2.2, -0.2], "range": [8.5, 7.0, 5.9], "range_without_RPBE": [1.0, 0.8, 0.6]}}, "from_the_gas": {"about": "Of an ideal gas that is trapped at every collision, and then either leaves or takes this step, on 15 sites a nm².", "collisions_per_site_and_s_at_10_Pa": [5500.0, 5000.0, 4600.0], "log10_chance_per_collision": {"rev-vdW-DF2": [0.0, 0.0, 0.0], "r²SCAN+rVV10": [0.0, 0.0, 0.0], "optB88-vdW": [0.0, 0.0, 0.0], "RPBE": [-20.1, -18.2, -16.8], "range": [20.1, 18.2, 16.8], "range_without_RPBE": [0.0, 0.0, 0.0]}}}, "in_rev-vdW-DF2": {"apart": {"Al(N(CH3)2)2(acac)*": "Al to 1 Al and 2 Ru; C to 1 Ru (×3); O to 1 Al and 1 Ru; N to 1 Ru (×2)", "Al(N(CH3)2)(acac)*": "Al to 1 Al and 2 Ru; N to 1 Ru", "N(CH3)2*": "H to 1 Ru; N to 1 Al and 1 Ru"}, "along_the_path": {"before": {"eV_against_the_top_on_the_structures_mesh": -0.89, "parting_Al1–N20_Å": 1.89, "bonded": "Al to 1 Al and 2 Ru; C to 1 Ru (×3); O to 1 Al and 1 Ru; N to 1 Ru (×2)"}, "top": {"eV_against_the_top_on_the_structures_mesh": 0.0, "parting_Al1–N20_Å": 2.44, "bonded": "Al to 1 Al and 2 Ru; C to 1 Ru (×3); O to 1 Al and 1 Ru; N to 1 Al and 1 Ru; N to 1 Ru"}, "after": {"eV_against_the_top_on_the_structures_mesh": -0.19, "parting_Al1–N20_Å": 3.11, "bonded": "Al to 1 Al and 2 Ru; C to 1 Ru (×3); O to 1 Al and 1 Ru; N to 1 Al and 1 Ru; H to 1 Ru; N to 1 Ru"}}, "at_the_top": {"bonds_to_the_slab_Å": {"Al1–Ru(s)": [2.37, 2.71], "Al1–Al(s)": [2.7], "C6–Ru(s)": [2.18], "O7–Al(s)": [1.92], "O7–Ru(s)": [2.22], "C8–Ru(s)": [2.21], "C10–Ru(s)": [2.48], "N20–Al(s)": [2.14], "N20–Ru(s)": [2.38], "N29–Ru(s)": [2.35]}, "own_bonds_Å": {"C2–C6": 1.51, "C6–O7": 1.37, "C6–C8": 1.48, "C8–C10": 1.43, "C10–C11": 1.52, "Al1–O15": 1.78, "C10–O15": 1.37, "Al1–N20": 2.44, "C16–N20": 1.48, "N20–C21": 1.48, "Al1–N29": 1.9, "C25–N29": 1.47, "N29–C30": 1.48}, "bader_charge_e": -0.79, "bader_charges_e": {"Al1": 2.2, "C2": 0.03, "C6": 0.46, "O7": -1.24, "C8": -0.11, "C10": 0.51, "C11": 0.03, "O15": -1.35, "C16": 0.28, "N20": -1.29, "C21": 0.3, "C25": 0.32, "N29": -1.3, "C30": 0.3}, "work_function_eV": {"clean": 4.91, "with_it": 4.01}, "d_band_centre_of_the_bonded_atoms_when_clean_eV": -0.83, "largest_move_of_a_slab_atom_Å": 0.25, "wavenumbers_cm-1": "184i 70 82 91 100 119 132 137 140 159 172 182 192 204 208 227 229 231 247 261 270 272 280 300 311 317 338 365 384 402 410 442 475 476 538 556 595 616 800 836 857 882 918 945 989 994 995 1004 1013 1066 1075 1090 1099 1102 1110 1125 1154 1159 1208 1233 1274 1342 1343 1349 1380 1383 1395 1399 1404 1406 1410 1418 1420 1421 1425 1430 1436 1440 1449 1452 2750 2851 2874 2880 2882 2893 2902 2920 2933 2936 2945 2946 2948 2992 3012 3025 3025 3031 3058", "structure_Å": "Al1 0.00 0.00 1.99; C2 -1.14 -5.41 3.21; H3 -1.26 -4.80 4.13; H4 -2.11 -5.86 2.95; H5 -0.41 -6.20 3.42; C6 -0.65 -4.52 2.09; O7 -1.61 -3.72 1.54; C8 0.72 -3.98 2.19; H9 1.42 -4.73 2.58; C10 1.17 -2.64 2.42; C11 2.56 -2.48 3.03; H12 3.13 -3.42 2.97; H13 2.45 -2.18 4.09; H14 3.15 -1.71 2.52; O15 0.34 -1.59 2.72; C16 -2.49 1.43 2.93; H17 -2.24 2.37 2.42; H18 -1.81 1.30 3.80; H19 -3.51 1.52 3.33; N20 -2.42 0.29 1.98; C21 -2.99 -0.90 2.66; H22 -2.31 -1.30 3.44; H23 -3.15 -1.73 1.94; H24 -3.96 -0.65 3.12; C25 0.55 2.75 3.12; H26 0.32 2.62 4.20; H27 -0.34 3.12 2.60; H28 1.33 3.52 3.03; N29 1.04 1.49 2.54; C30 2.29 1.14 3.25; H31 3.03 1.94 3.10; H32 2.71 0.21 2.87; H33 2.10 1.03 4.34; Al(s) 1.32 -1.00 -0.14; Ru(s) 1.31 1.57 0.21; Ru(s) -1.23 -0.16 -0.03; Ru(s) -1.04 -5.31 0.10; Al(s) -1.13 -2.66 0.01; Ru(s) 1.38 -3.55 0.13; Al(s) -3.56 0.80 0.24"}}, "notes": ["Whatever has over nine atoms other than H is in a wider cell than the rest. Each energy is taken against its own cell's clean slab.", "In RPBE the reactant lies above the free molecule at this structure, so that method's rates here mean little.", "No barrier was sought between the gas and its adsorbed state."], "run_times": ["a search for a fragment's poses with the learned potential PET-MAD (145 atoms): 1,764 s on 16 vCPUs (Intel Xeon).", "a search for a step's saddles with the learned potential PET-MAD (145 atoms): 2,611 s on 16 vCPUs (Intel Xeon).", "rev-vdW-DF2 search for a saddle and its ends in our DFT code, with the learned potential PET-MAD choosing the steps, 2 runs (145 atoms): 918 to 2,065 s each on 16 vCPUs (AMD EPYC, Intel Xeon).", "rev-vdW-DF2 relaxation of a slab in our DFT code (112 atoms): 59 s on 16 vCPUs (Intel Xeon).", "rev-vdW-DF2 single point on a slab in our DFT code, with a search for lower electronic states, 3 runs (112 to 145 atoms): 43 to 1,091 s each on 16 vCPUs (AMD EPYC, Intel Xeon).", "r²SCAN+rVV10 single point on a slab in our DFT code, with a search for lower electronic states, 2 runs (112 to 145 atoms): 177 to 301 s each on 16 vCPUs (AMD EPYC).", "optB88-vdW single point on a slab in our DFT code, with a search for lower electronic states, 2 runs (112 to 145 atoms): 302 to 337 s each on 16 vCPUs (Intel Xeon).", "RPBE single point on a slab in our DFT code, with a search for lower electronic states, 2 runs (112 to 145 atoms): 61 to 69 s each on 16 vCPUs (AMD EPYC).", "searches for saddles and their ends with a learned potential, and not DFT (145 atoms): 25 s on one shared H100.", "rev-vdW-DF2 force constants of an adsorbate by finite differences in our DFT code, 6 runs (145 atoms): 896 to 1,982 s each on 16 vCPUs (AMD EPYC, Intel Xeon)."]}